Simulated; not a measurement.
{"formula": "NSe2Cl3", "space_group": "P2_1/c", "property": "electric field gradients and quadrupole couplings", "method": {"name": "r²SCAN+rVV10", "program": "dft", "known_error": "In our tests on 74 crystals, 83 quadrupole couplings of various elements lay typically 10% from the measured ones, and within 25% four times in five, though small ones can be far off."}, "notes": ["The gradients are for atoms at rest. Vzz is the tensor's principal value of largest size. A coupling is the size of eQVzz/h, for the isotope's tabulated quadrupole moment Q (Stone, IAEA, INDC(NDS)-0833, 2021). A site's number counts its element's sites in the structure's order."], "caution": "The crystal's structure or ground state is in some doubt; see the notes after the results.", "structure": {"cell": {"a": 8.906, "b": 8.66, "c": 7.685, "beta": 92.74}, "sites": [["N", "4e", 0.2186, 0.0013, 0.3056], ["Se", "4e", 0.2801, 0.5277, 0.5977], ["Se", "4e", 0.3209, 0.1154, 0.4553], ["Cl", "4e", 0.1004, 0.6866, 0.5109], ["Cl", "4e", 0.1598, 0.0882, 0.6667], ["Cl", "4e", 0.5152, 0.1627, 0.2083]], "relaxed_in": "r²SCAN+rVV10", "starting_structure": "a calculated one from the Materials Project"}, "values": {"sites": {"N": {"Vzz_1e21_V_per_m2": -8.0, "asymmetry": 0.11, "isotope": "14N", "quadrupole_coupling_size_MHz": 3.95, "highest_NQR_line_MHz": 3.08}, "Se1": {"Vzz_1e21_V_per_m2": -43.0, "asymmetry": 0.75}, "Se2": {"Vzz_1e21_V_per_m2": -47.9, "asymmetry": 0.67}, "Cl1": {"Vzz_1e21_V_per_m2": 31.6, "asymmetry": 0.06, "Vzz_axis": "towards a neighbouring Se", "isotope": "35Cl", "quadrupole_coupling_size_MHz": 62.4, "highest_NQR_line_MHz": 31.2}, "Cl2": {"Vzz_1e21_V_per_m2": 28.6, "asymmetry": 0.03, "Vzz_axis": "towards a neighbouring Se", "isotope": "35Cl", "quadrupole_coupling_size_MHz": 56.6, "highest_NQR_line_MHz": 28.3}, "Cl3": {"Vzz_1e21_V_per_m2": 5.91, "asymmetry": 0.54, "Vzz_axis": "at 18° to its shortest bond (to Se)", "isotope": "35Cl", "quadrupole_coupling_size_MHz": 11.7, "highest_NQR_line_MHz": 6.11}}}, "ground_state": {"method": "r²SCAN+rVV10", "program": "dft", "energy_above_hull_meV_per_atom": 266, "magnetic_order": "none"}, "notes_on_the_results": {"notes": ["By Löwdin's projections, Cl1's p orbital along the axis of Vzz holds 1.36 electrons, and the two across it 1.93 each on average; Cl2's p orbital along the axis of Vzz holds 1.40 electrons, and the two across it 1.93 each on average; Cl3's p orbital along the axis of Vzz holds 1.76 electrons, and the two across it 1.87 each on average. These counts move charge from anions to cations, so they compare only between sites with like neighbours, and to about 0.03 electron. In our tests such counts followed large changes of a gradient, but not always those of about 10%.", "The remaining notes are on the crystal's structure and ground state.", "In our tests on crystals of molecules, so narrow a gap in r²SCAN+rVV10 was typically 25 to 40% narrower than HSE06's, which may itself be too narrow."]}, "run_times": {"this_property": ["r²SCAN+rVV10 single point with electric field gradients (24 atoms, 72 k-points): 22 s on 16 vCPUs (Intel Xeon).", "r²SCAN+rVV10 single point (24 atoms, 72 k-points): 38 s on 16 vCPUs (Intel Xeon).", "Together these used 16 vCPU-minutes."]}}